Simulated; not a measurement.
{"formula": "Ta3Nb3B4", "space_group": "Amm2", "property": "Bader charges", "method": {"name": "r²SCAN, with Bader's analysis of the density", "program": "our DFT code", "known_error": "In our tests on over 100 crystals, our DFT code's and VASP's mean charges of an element differed by 0.01 e in the median, and by about 0.3 e at most, in perchlorates, where our DFT code's match a calculation with all the electrons."}, "notes": ["Sites are numbered by element in the order of the structure's list, and are given only where an element's atoms differ by 0.05 e or more.", "A Bader charge is not an oxidation state: in a salt it's usually smaller, and in an alloy it also counts how the atoms share the space.", "Our own script averages the atoms' charges, and gives any maximum of the density on a bond between two like atoms of a non-metal or metalloid to those atoms.", "Electrons between the atoms, as in an electride, count as an atom's unless the density has a maximum there.", "The values leave out spin–orbit coupling."], "values": {"mean_charges_e": {"Ta": 1.07, "Nb": 0.73, "B": -1.35}, "charges_of_unlike_sites_e": {"Nb1": 1.03, "Nb2": 0.58}, "mean_basin_volumes_Å3": {"Ta": 13.5, "Nb": 13.8, "B": 11.0}}, "structure": {"cell": {"a": 3.282, "b": 8.746, "c": 8.784}, "sites": [["Ta", "2a", 0, 0, 0], ["Ta", "4d", 0, 0.178, 0.3214], ["Nb", "2a", 0, 0, 0.6433], ["Nb", "4e", 0.5, 0.2492, 0.5717], ["B", "2b", 0.5, 0, 0.2142], ["B", "2b", 0.5, 0, 0.4265], ["B", "4e", 0.5, 0.1069, 0.8231]], "relaxed_in": "r²SCAN", "starting_structure": "a calculated one from the Alexandria database"}, "ground_state": {"method": "r²SCAN", "program": "our DFT code", "energy_above_hull_meV_per_atom": 5, "magnetic_order": "none"}, "run_times": {"this_property": ["Our DFT code, r²SCAN single point with Bader charges (10 atoms, 704 k-points): 43 s on 4 vCPUs (AMD EPYC)."]}}